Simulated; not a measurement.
{"film": "amorphous Ga₂O₃", "defect": "one added H", "series": "Added H atoms in amorphous Ga₂O₃, from site to site", "method": "Plane-wave PAW DFT in our DFT code, at the one k-point (¼, ¼, ¼) and at the film's own fixed lattice. r²SCAN found the structures, with the middle of a smooth cutoff at 330 eV in the searches and then at 540 eV. HSE06, DD-PBE0 and HISS are single points at those structures, at 510 eV. DD-PBE0 has 1/ε∞ = 0.307 of exact exchange, by the film's calculated ε∞, and HISS is a double range-separated hybrid. An even number of electrons was relaxed without spin, and then tested for a lower magnetic state in r²SCAN, but in the hybrids only at saddles with a narrow gap. \"HSE06, relaxed\" is no single point, but has each structure converged again in HSE06. At each charge DFT relaxed starting structures about the site, and for a full shell that stayed there a learned potential proposed more. The lowest form at the site was taken, which needn't be the lowest in the cell. Where hops were searched, it then settled, step by step, into any lower minimum that it reaches with its electrons kept, either over less than 0.2 eV or, if that minimum is no hop away, by a way no higher than its lowest hop. Values are for the settled form unless they say otherwise. H was searched throughout one sphere, of radius 3.5 Å about an O, so its forms lie at different places. At +1 it's a hydroxyl. At −1 it was searched as H⁻ on metal, and separately as a hydroxyl beside two electrons that metals trap within 4.2 Å of the H, and a level takes the lower of those in each method unless it says otherwise. That second search mostly began by drawing two metals together as the O between them made way. It had no learned potential, hops or settling, so how fast its form arises is unknown, and charge 0 wasn't started from it. A hop moves an O or H by over 1.5 Å to another site, or changes what an H is bonded to. It keeps any trapped electrons at every minimum and saddle on its way, and in r²SCAN has a barrier back of at least 0.15 eV. Its barrier is r²SCAN's highest saddle over the start, with no zero-point energy or correction for images. Where it has several, those within 0.1 eV of that one were tested too, and some lower ones, as where its prefactor is large. Its rate adds the waiting time over any of them that lengthens the wait by a quarter or more in some method. An untested one may still be the slowest. A rate is along that one way, and counts no time in any minimum but the start. A hop's end may fall further. A single hop may be undone, so these aren't the activation energies of diffusion. Climbing-image nudged elastic bands (NEBs) ran towards the likeliest neighbouring minima. A saddle was sought at each hump, and any that converged was relaxed down both sides, until saddles, or NEBs with no hump, joined the two ends, or a few rounds had run. The lowest hops found are given, with each sort of end in turn. Rates are from harmonic transition-state theory with quantum modes and no thermal expansion, times Skodje and Truhlar's tunnelling factor for a parabolic barrier. A prefactor is one saddle's rate divided by exp(−barrier/kT), so it includes the zero-point energy, which the barrier leaves out. Every method's rate has r²SCAN's prefactor, in which any other mode within 15 cm⁻¹ of zero counts as 15. The modes are the whole cell's, at the lower cutoff. Structures and charges are r²SCAN's. In, Ga and Zn count as bonded to O within 2.65, 2.35 and 2.5 Å, and to H within 2.45, 2.2 and 2.25. A bond to O is broken or made if it passes that by 0.15 Å on both sides. Coordinates are in Å from the O, the vacant site, the H or the middle of two H.", "film's_making": "The film is modelled by 8 cubic, periodic and stoichiometric cells of 180 atoms, with no surface and no hydrogen of their own. A learned potential cooled each from a melt, at 10 K/ps from 1,900 to 700 K, at no pressure. r²SCAN relaxed the cells to zero pressure, though a cube keeps a shear stress of about 1 GPa, and aged them: it put a vacancy (neutral, and +2) or a proton at each O, or a hydride beside each metal atom, relaxed, undid that and relaxed again, and kept any form that was over 0.04 eV lower with no O–O or metal–metal bond. A wider search can still find lower ones. A sputtered or ALD film isn't made so, and its structure may differ.", "known_errors": "At 34 sites r²SCAN's search was repeated with twice the effort and another seed. Of their 50 lowest barriers, 37 stayed within 0.05 eV. The rest moved by a median of 24%, and three several-fold, mostly as the defect began in another form. At the full cutoff and with opposite finite differences, 12 hops' r²SCAN prefactors moved by 0.08 of a decade (root mean square; 20%), but the harmonic approximation itself wasn't tested. Converged again in cells eight times as large, in r²SCAN at the lower cutoff, 61 barriers moved by 0.10 eV (root mean square; 12% of their mean), and most where the defect rearranges the film widely. Nine more had saddles whose filled level lay over r²SCAN's conduction edge or within 0.3 eV of it, and at least four of those ionised. Even with their electrons kept at the defect, the nine fell by 25% on average (17% in HSE06 at those structures), and two by over 75%. At the same structures, 31 r²SCAN barriers differed in VASP by 0.05 eV (root mean square; 6%). Against the RPA at the same structures, 36 barriers of defects with H were on average 12% lower in r²SCAN, and 7 to 8% in HSE06 and DD-PBE0, while HISS's scattered by 12%. For 24 of bare vacancies, the root mean square difference was 5% in HSE06 and DD-PBE0, 10% in r²SCAN and 14% in HISS. ", "lab_check": "We found no measurement of single hops in a film, or of H⁻'s, so only H⁺'s long-range diffusion was tested. For H⁺ in crystalline In₂O₃, HSE06's diffusivity at 450 °C was 6 times the measured one, within our bar of 30 times, but its activation energy was 44% (0.21 eV) too high, which misses our bar of 25%. In amorphous InGaZnO₄, HSE06's diffusivity (a geometric mean of eight cells) was off from four measured ones by a factor of 12 (from the logarithms' root mean square), within the bar of 30, being about 12 times too low at 100 °C and 19 times too high at 400. Its activation energy was 54% (0.44 eV) over the slope through those four, which misses the bar of 25%, and the other methods' were 46 to 68% over. The search was widened after the first comparison, in which HSE06 had a factor of 14 and 61%. The four are from one study, by way of a later paper's figure, of films rich in H whose ratio we took to be 1:1:1, and don't lie on one line: deuterium's slope up to 200 °C is 0.89 eV, and H's from 300 °C is 1.29. In crystalline ZnO, where we set no bar as measured slopes disagree, HSE06's diffusivity at 300 °C was about 85 times two measured ones, which traps may lower. Models of films' anneals and transistors' drift that were built on like calculations have missed their tests against measurements.", "cell": {"atoms": "Ga72 O108", "side_Å": 12.88, "film's_density_g/cm³": 5.26}, "site": "cell 2, site 103, an O that was chosen at random, apart from its cell's others", "charges": [{"charge": "+1", "start": {"hydrogen_is": "a hydroxyl", "hydrogen": [{"nearest_O_Å": 0.979, "next_O_Å": 1.99, "between_those_O_Å": 2.85, "nearest_O's_metals": "Ga at 1.96 Å (4 O), Ga at 2.15 Å (6 O), Ga at 2.25 Å (5 O)", "Bader_charge_e": 0.62}]}, "search": "18 relaxations at neighbouring places, 31 NEBs and 34 saddles, after pooling with another search in this cell", "hops": [{"hop": "the proton moves to another O", "saddles_on_the_way": 2, "H_moves_Å": [1.13], "film's_change": {"furthest_move": "O by 1.16 Å", "move_over_0.5_Å": "1 O", "bonds_broken": "2 Ga–O", "bonds_made": "2 Ga–O"}, "saddle": {"its_unstable_mode_moves_most": "H", "hydrogen": [{"nearest_O_Å": 1.159, "next_O_Å": 1.32, "between_those_O_Å": 2.45, "nearest_O's_metals": "Ga at 1.87 Å (4 O), Ga at 1.89 Å (5 O), Ga at 2.31 Å (5 O)", "Bader_charge_e": 0.63}], "atoms_within_3.5_Å_of_the_moving_H_xyz": "H 0.00 0.00 0.00; O -0.27 0.65 -0.92; O 0.71 -0.67 0.89; Ga 1.30 1.65 -0.98; Ga 0.59 -0.92 -2.37; O 2.09 0.06 -1.61; Ga -1.81 1.75 -0.83; O 2.07 1.58 0.68; Ga 2.65 -0.50 0.23; Ga 0.09 -2.27 1.69; O -1.16 -1.77 -1.98; Ga 1.28 0.49 2.58; O -2.43 1.39 0.90; O -1.56 -1.61 2.31; O 0.12 1.99 2.59; O -3.11 0.42 -1.27; O 1.27 -2.52 -1.87", "imaginary_wavenumber_cm⁻¹": 658}, "end": {"hydrogen_is": "a hydroxyl", "hydrogen": [{"nearest_O_Å": 0.984, "next_O_Å": 2.04, "between_those_O_Å": 2.86, "nearest_O's_metals": "Ga at 1.89 Å (4 O), Ga at 1.92 Å (5 O)", "Bader_charge_e": 0.63}]}, "end_over_the_start_eV": {"r²SCAN": 0.25, "HSE06": 0.22, "DD-PBE0": 0.21, "HISS": 0.2, "HSE06, relaxed": 0.22}, "barrier_eV": {"r²SCAN": 0.44, "HSE06": 0.43, "DD-PBE0": 0.45, "HISS": 0.48, "HSE06, relaxed": 0.43}, "barrier's_range_across_methods": {"eV": 0.05, "percent_of_their_mean": 11}, "zero-point_change_eV": -0.11, "other_saddles_that_slow_it": [{"over_r²SCAN's_highest_eV": {"r²SCAN": -0.03, "HSE06": -0.04, "DD-PBE0": -0.05, "HISS": -0.05}, "imaginary_wavenumber_cm⁻¹": 80, "zero-point_change_eV": -0.01, "prefactor_THz": {"100 °C": 6.2, "250 °C": 6.0, "400 °C": 5.8}}], "rates": {"100 °C": {"prefactor_THz": 120.0, "log10_of_the_rate_per_second": {"r²SCAN": 7.3, "HSE06": 7.4, "DD-PBE0": 7.3, "HISS": 6.9, "HSE06, relaxed": 7.4}, "range_in_decades": 0.5, "H's_rate_over_D's": 1.4}, "250 °C": {"prefactor_THz": 49.0, "log10_of_the_rate_per_second": {"r²SCAN": 8.8, "HSE06": 8.9, "DD-PBE0": 8.8, "HISS": 8.5, "HSE06, relaxed": 8.9}, "range_in_decades": 0.4, "H's_rate_over_D's": 1.4}, "400 °C": {"prefactor_THz": 30.0, "log10_of_the_rate_per_second": {"r²SCAN": 9.6, "HSE06": 9.7, "DD-PBE0": 9.6, "HISS": 9.4, "HSE06, relaxed": 9.7}, "range_in_decades": 0.3, "H's_rate_over_D's": 1.3}}, "notes": ["Its rates, and H's over D's (in r²SCAN), count the other saddle given too, while the barrier and the prefactor beside them are those of r²SCAN's highest alone. A height over it is from single points at both saddles, as the search left them, with spin tested only at a narrow gap. Relaxed HSE06 takes HSE06's."]}, {"hop": "the proton moves to another O", "saddles_on_the_way": 2, "H_moves_Å": [2.96], "film's_change": {"furthest_move": "O by 0.81 Å", "move_over_0.5_Å": "1 O", "bonds_broken": "1 Ga–O"}, "saddle": {"its_unstable_mode_moves_most": "H", "hydrogen": [{"nearest_O_Å": 1.209, "next_O_Å": 1.22, "between_those_O_Å": 2.41, "nearest_O's_metals": "Ga at 1.86 Å (4 O), Ga at 1.91 Å (6 O)", "Bader_charge_e": 0.61}], "atoms_within_3.5_Å_of_the_moving_H_xyz": "H 0.00 0.00 0.00; O -0.20 0.66 0.99; O 0.03 -0.44 -1.14; Ga -0.70 1.18 -1.78; Ga 1.53 1.45 0.82; Ga -1.62 -1.43 -0.90; Ga -0.99 -0.54 2.18; O 0.99 2.03 -1.14; O -1.59 -1.79 0.96; O 2.37 -0.31 1.14; O -2.42 0.15 -1.46; O 1.49 -2.58 -0.39; Ga 1.00 -2.16 -2.19; O -1.42 2.77 -0.98; Ga 3.06 -1.42 -0.16; O -0.88 -2.61 -2.07", "imaginary_wavenumber_cm⁻¹": 719}, "end": {"hydrogen_is": "a hydroxyl", "hydrogen": [{"nearest_O_Å": 0.972, "next_O_Å": 1.98, "between_those_O_Å": 2.94, "nearest_O's_metals": "Ga at 1.94 Å (5 O), Ga at 1.99 Å (5 O), Ga at 2.34 Å (6 O)", "Bader_charge_e": 0.61}]}, "end_over_the_start_eV": {"r²SCAN": -0.13, "HSE06": -0.17, "DD-PBE0": -0.18, "HISS": -0.21, "HSE06, relaxed": -0.17}, "barrier_eV": {"r²SCAN": 0.6, "HSE06": 0.59, "DD-PBE0": 0.6, "HISS": 0.6, "HSE06, relaxed": 0.59}, "barrier's_range_across_methods": {"eV": 0.02, "percent_of_their_mean": 3}, "zero-point_change_eV": -0.1, "other_saddles_that_slow_it": [{"over_r²SCAN's_highest_eV": {"r²SCAN": -0.05, "HSE06": -0.03, "DD-PBE0": -0.04, "HISS": -0.04}, "imaginary_wavenumber_cm⁻¹": 424, "zero-point_change_eV": -0.02, "prefactor_THz": {"100 °C": 15.0, "250 °C": 14.0, "400 °C": 14.0}}], "rates": {"100 °C": {"prefactor_THz": 210.0, "log10_of_the_rate_per_second": {"r²SCAN": 5.5, "HSE06": 5.5, "DD-PBE0": 5.5, "HISS": 5.5, "HSE06, relaxed": 5.5}, "range_in_decades": 0.0, "H's_rate_over_D's": 1.9}, "250 °C": {"prefactor_THz": 80.0, "log10_of_the_rate_per_second": {"r²SCAN": 7.6, "HSE06": 7.6, "DD-PBE0": 7.6, "HISS": 7.6, "HSE06, relaxed": 7.6}, "range_in_decades": 0.0, "H's_rate_over_D's": 1.7}, "400 °C": {"prefactor_THz": 48.0, "log10_of_the_rate_per_second": {"r²SCAN": 8.7, "HSE06": 8.8, "DD-PBE0": 8.8, "HISS": 8.8, "HSE06, relaxed": 8.8}, "range_in_decades": 0.0, "H's_rate_over_D's": 1.6}}, "notes": ["Its rates, and H's over D's (in r²SCAN), count the other saddle given too, while the barrier and the prefactor beside them are those of r²SCAN's highest alone. A height over it is from single points at both saddles, as the search left them, with spin tested only at a narrow gap. Relaxed HSE06 takes HSE06's."]}, {"hop": "the proton moves to another O", "saddles_on_the_way": 2, "H_moves_Å": [1.54], "film's_change": {"furthest_move": "O by 1.05 Å", "move_over_0.5_Å": "2 O", "bonds_broken": "1 Ga–O"}, "saddle": {"its_unstable_mode_moves_most": "H", "hydrogen": [{"nearest_O_Å": 1.214, "next_O_Å": 1.32, "between_those_O_Å": 2.53, "nearest_O's_metals": "Ga at 1.88 Å (4 O), Ga at 1.98 Å (4 O), Ga at 2.24 Å (5 O)", "Bader_charge_e": 0.63}], "atoms_within_3.5_Å_of_the_moving_H_xyz": "H 0.00 0.00 0.00; O -1.00 0.69 0.02; O 1.15 -0.63 0.14; O -0.91 -1.82 1.47; Ga -0.91 1.85 1.49; O 0.28 0.74 -2.47; Ga 0.74 -2.37 0.78; Ga 1.95 0.36 1.75; O 0.88 1.92 1.75; Ga -1.10 1.83 -1.91; Ga -2.91 0.21 -0.23; O 2.66 1.52 -0.36; Ga 1.87 1.56 -2.04; Ga -0.68 -0.88 3.16; O -1.59 0.79 2.85; Ga 3.24 -0.47 -0.73; O 1.17 -0.73 3.09", "imaginary_wavenumber_cm⁻¹": 1118}, "end": {"hydrogen_is": "a hydroxyl", "hydrogen": [{"nearest_O_Å": 0.979, "next_O_Å": 2.23, "between_those_O_Å": 3.14, "nearest_O's_metals": "Ga at 1.89 Å (4 O), Ga at 2.12 Å (5 O), Ga at 2.23 Å (5 O)", "Bader_charge_e": 0.63}]}, "end_over_the_start_eV": {"r²SCAN": 0.22, "HSE06": 0.22, "DD-PBE0": 0.23, "HISS": 0.24, "HSE06, relaxed": 0.22}, "barrier_eV": {"r²SCAN": 0.62, "HSE06": 0.64, "DD-PBE0": 0.68, "HISS": 0.7, "HSE06, relaxed": 0.64}, "barrier's_range_across_methods": {"eV": 0.09, "percent_of_their_mean": 14}, "zero-point_change_eV": -0.15, "rates": {"100 °C": {"prefactor_THz": 1800.0, "log10_of_the_rate_per_second": {"r²SCAN": 6.9, "HSE06": 6.6, "DD-PBE0": 6.1, "HISS": 5.7, "HSE06, relaxed": 6.6}, "range_in_decades": 1.2, "H's_rate_over_D's": 6.1}, "250 °C": {"prefactor_THz": 370.0, "log10_of_the_rate_per_second": {"r²SCAN": 8.6, "HSE06": 8.4, "DD-PBE0": 8.0, "HISS": 7.8, "HSE06, relaxed": 8.4}, "range_in_decades": 0.9, "H's_rate_over_D's": 3.4}, "400 °C": {"prefactor_THz": 170.0, "log10_of_the_rate_per_second": {"r²SCAN": 9.6, "HSE06": 9.4, "DD-PBE0": 9.1, "HISS": 9.0, "HSE06, relaxed": 9.4}, "range_in_decades": 0.7, "H's_rate_over_D's": 2.6}}}, {"hop": "the proton moves to another O", "saddles_on_the_way": 1, "H_moves_Å": [2.72], "film's_change": {"furthest_move": "O by 0.55 Å", "move_over_0.5_Å": "1 O", "bonds_broken": "1 Ga–O"}, "saddle": {"its_unstable_mode_moves_most": "H", "hydrogen": [{"nearest_O_Å": 1.162, "next_O_Å": 1.31, "between_those_O_Å": 2.41, "nearest_O's_metals": "Ga at 1.85 Å (4 O), Ga at 1.85 Å (4 O)", "Bader_charge_e": 0.63}], "atoms_within_3.5_Å_of_the_moving_H_xyz": "H 0.00 0.00 0.00; O -0.24 0.85 0.76; O 0.66 -1.04 -0.45; Ga 1.20 0.25 1.78; O 1.93 1.45 -0.73; Ga 0.06 -2.56 0.42; Ga -1.90 1.59 1.07; Ga 2.47 -0.58 -0.94; O -1.62 -1.91 1.05; O -0.37 0.54 -2.73; O 2.79 -0.25 0.99; Ga 1.17 1.45 -2.39; O -2.69 1.31 -0.54; O 0.43 -1.03 2.83; Ga -1.89 1.43 -2.22; Ga -1.43 -1.07 2.79", "imaginary_wavenumber_cm⁻¹": 829}, "end": {"hydrogen_is": "a hydroxyl", "hydrogen": [{"nearest_O_Å": 0.99, "next_O_Å": 1.81, "between_those_O_Å": 2.6, "nearest_O's_metals": "Ga at 1.92 Å (4 O), Ga at 2.03 Å (5 O), Ga at 2.26 Å (5 O)", "Bader_charge_e": 0.64}]}, "end_over_the_start_eV": {"r²SCAN": 0.48, "HSE06": 0.46, "DD-PBE0": 0.45, "HISS": 0.42, "HSE06, relaxed": 0.46}, "barrier_eV": {"r²SCAN": 1.22, "HSE06": 1.2, "DD-PBE0": 1.2, "HISS": 1.17, "HSE06, relaxed": 1.2}, "barrier's_range_across_methods": {"eV": 0.06, "percent_of_their_mean": 5}, "zero-point_change_eV": -0.1, "rates": {"100 °C": {"prefactor_THz": 350.0, "log10_of_the_rate_per_second": {"r²SCAN": -2.0, "HSE06": -1.6, "DD-PBE0": -1.7, "HISS": -1.2, "HSE06, relaxed": -1.7}, "range_in_decades": 0.8, "H's_rate_over_D's": 4.4}, "250 °C": {"prefactor_THz": 120.0, "log10_of_the_rate_per_second": {"r²SCAN": 2.3, "HSE06": 2.6, "DD-PBE0": 2.5, "HISS": 2.9, "HSE06, relaxed": 2.5}, "range_in_decades": 0.5, "H's_rate_over_D's": 2.9}, "400 °C": {"prefactor_THz": 71.0, "log10_of_the_rate_per_second": {"r²SCAN": 4.7, "HSE06": 4.9, "DD-PBE0": 4.8, "HISS": 5.1, "HSE06, relaxed": 4.9}, "range_in_decades": 0.4, "H's_rate_over_D's": 2.3}}}]}, {"charge": "−1", "start": {"hydrogen_is": "H on metal", "hydrogen": [{"nearest_O_Å": 2.19, "its_metals": "Ga at 1.64 Å (4 O), Ga at 1.65 Å (4 O)", "Bader_charge_e": -0.48}]}, "search": "22 relaxations at neighbouring places, 18 NEBs and 26 saddles", "ionising": "It can give electrons to the conduction band, as it becomes a hydroxyl. In r²SCAN the lowest such way found has its top 0.71 eV over the start. That is only an upper bound, and has no rate, since the band lies well over its true edge at this k-point.", "hops": [{"hop": "H moves among the metals", "saddles_on_the_way": 1, "H_moves_Å": [3.77], "film's_change": {"furthest_move": "O by 0.71 Å", "move_over_0.5_Å": "2 O", "bonds_made": "1 Ga–O"}, "saddle": {"its_unstable_mode_moves_most": "H", "hydrogen": [{"nearest_O_Å": 2.194, "its_metals": "Ga at 1.70 Å (4 O), Ga at 1.77 Å (4 O)", "Bader_charge_e": -0.47}], "atoms_within_3.5_Å_of_the_moving_H_xyz": "H 0.00 0.00 0.00; Ga 0.47 -0.72 -1.47; Ga 0.09 -1.13 1.36; O -1.65 0.89 1.14; O 1.55 0.11 1.56; O -0.35 0.97 -1.94; O 0.04 -2.21 -0.24; Ga 1.29 1.83 0.72; Ga -1.51 1.89 -0.68; O 2.35 -0.79 -1.37; O -0.15 2.88 0.23; O 2.39 1.97 -0.83; O -3.15 0.88 -1.00; Ga -3.32 0.21 0.78; O -0.02 -1.45 -3.11; O -1.15 -0.58 3.25", "imaginary_wavenumber_cm⁻¹": 138}, "end": {"hydrogen_is": "H on metal", "hydrogen": [{"nearest_O_Å": 2.292, "its_metals": "Ga at 1.55 Å (5 O)", "Bader_charge_e": -0.38}]}, "end_over_the_start_eV": {"r²SCAN": -0.5, "HSE06": -0.52, "DD-PBE0": -0.55, "HISS": -0.62, "HSE06, relaxed": -0.52}, "barrier_eV": {"r²SCAN": 0.68, "HSE06": 0.68, "DD-PBE0": 0.7, "HISS": 0.74, "HSE06, relaxed": 0.68}, "barrier's_range_across_methods": {"eV": 0.06, "percent_of_their_mean": 9}, "zero-point_change_eV": -0.05, "rates": {"100 °C": {"prefactor_THz": 140.0, "log10_of_the_rate_per_second": {"r²SCAN": 4.9, "HSE06": 4.9, "DD-PBE0": 4.7, "HISS": 4.1, "HSE06, relaxed": 4.9}, "range_in_decades": 0.8, "H's_rate_over_D's": 1.3}, "250 °C": {"prefactor_THz": 110.0, "log10_of_the_rate_per_second": {"r²SCAN": 7.5, "HSE06": 7.5, "DD-PBE0": 7.3, "HISS": 6.9, "HSE06, relaxed": 7.4}, "range_in_decades": 0.6, "H's_rate_over_D's": 1.2}, "400 °C": {"prefactor_THz": 98.0, "log10_of_the_rate_per_second": {"r²SCAN": 8.9, "HSE06": 8.9, "DD-PBE0": 8.8, "HISS": 8.5, "HSE06, relaxed": 8.9}, "range_in_decades": 0.4, "H's_rate_over_D's": 1.1}}}, {"hop": "from H on metal to a hydroxyl", "saddles_on_the_way": 2, "H_moves_Å": [2.75], "film's_change": {"furthest_move": "O by 0.65 Å", "move_over_0.5_Å": "1 O", "bonds_broken": "1 Ga–O"}, "saddle": {"its_unstable_mode_moves_most": "H", "hydrogen": [{"nearest_O_Å": 1.168, "next_O_Å": 2.56, "between_those_O_Å": 2.88, "nearest_O's_metals": "Ga at 1.85 Å (4 O), Ga at 1.92 Å (5 O)", "Bader_charge_e": 0.2}], "atoms_within_3.5_Å_of_the_moving_H_xyz": "H 0.00 0.00 0.00; O -0.66 0.55 -0.79; Ga 0.84 -1.47 0.28; Ga -1.55 1.50 0.62; Ga 0.54 1.30 -1.97; Ga 1.29 0.86 1.98; O 0.21 -2.13 -1.40; O -0.14 2.05 1.71; O 2.63 1.23 0.66; O -2.92 0.19 0.68; O 1.73 0.04 -2.58; O 2.70 -1.61 0.27; O -1.22 -0.26 2.90; O 0.20 -2.76 1.53; O -2.34 -2.38 -0.26; O -1.75 2.81 -0.77; O 1.33 2.88 -1.48", "imaginary_wavenumber_cm⁻¹": 624}, "end": {"hydrogen_is": "a hydroxyl", "hydrogen": [{"nearest_O_Å": 1.028, "next_O_Å": 1.48, "between_those_O_Å": 2.48, "nearest_O's_metals": "Ga at 1.89 Å (4 O), Ga at 2.00 Å (5 O), Ga at 2.22 Å (5 O)", "Bader_charge_e": 0.63}], "trapped_electrons": {"of_the_highest_filled_level": "Ga with 3 O has 29% (and gains 0.83 e), Ga with 4 O has 14% (and gains 0.33 e)", "closest_of_those_metals": "Ga–Ga at 2.57 Å, against 3.56 in the perfect film"}}, "end_over_the_start_eV": {"r²SCAN": 0.86, "HSE06": 0.77, "DD-PBE0": 0.81, "HISS": 0.9, "HSE06, relaxed": 0.77}, "barrier_eV": {"r²SCAN": 1.36, "HSE06": 1.35, "DD-PBE0": 1.39, "HISS": 1.48, "HSE06, relaxed": 1.35}, "barrier's_range_across_methods": {"eV": 0.12, "percent_of_their_mean": 9}, "zero-point_change_eV": -0.08, "rates": {"100 °C": {"prefactor_THz": 240.0, "log10_of_the_rate_per_second": {"r²SCAN": -4.0, "HSE06": -3.9, "DD-PBE0": -4.4, "HISS": -5.6, "HSE06, relaxed": -3.9}, "range_in_decades": 1.7, "H's_rate_over_D's": 2.5}, "250 °C": {"prefactor_THz": 130.0, "log10_of_the_rate_per_second": {"r²SCAN": 1.0, "HSE06": 1.1, "DD-PBE0": 0.7, "HISS": -0.1, "HSE06, relaxed": 1.1}, "range_in_decades": 1.2, "H's_rate_over_D's": 1.9}, "400 °C": {"prefactor_THz": 100.0, "log10_of_the_rate_per_second": {"r²SCAN": 3.8, "HSE06": 3.9, "DD-PBE0": 3.6, "HISS": 3.0, "HSE06, relaxed": 3.9}, "range_in_decades": 0.9, "H's_rate_over_D's": 1.7}}}]}], "note_on_the_runs": "A run of rough relaxations has up to four, with the time of all and the steps of the longest.", "run_times": ["rough r²SCAN relaxations of a search, in our DFT code, 11 runs (181 atoms): 139 to 544 s each on 8 vCPUs (AMD EPYC).", "rough r²SCAN bands, with their saddles and descents, in our DFT code, 49 runs (181 atoms): 112 to 2,534 s each on 8 vCPUs (AMD EPYC, Intel Xeon).", "a rough r²SCAN saddle and its descents, in our DFT code (181 atoms): 464 s on 4 vCPUs (Intel Xeon).", "r²SCAN saddle search and single point, in our DFT code, 7 runs (181 atoms): 298 to 879 s each on 8 vCPUs (AMD EPYC, Intel Xeon).", "single points in HSE06, DD-PBE0, HISS, with the search for lower states, in our DFT code, 2 runs (181 atoms): 41 to 43 s each on one H100.", "HSE06 saddle search and single point, in our DFT code (181 atoms): 32 s on one H100.", "r²SCAN relaxation and single point, in our DFT code, 6 runs (181 atoms): 169 to 300 s each on 8 vCPUs (AMD EPYC).", "HSE06 relaxation and single point, in our DFT code (181 atoms): 22 s on one H100.", "the whole cell's rough r²SCAN force constants, by finite differences, in our DFT code, 7 runs (181 atoms): 166 to 209 s each on one H200.", "the whole cell's rough r²SCAN force constants, by finite differences, in our DFT code, 3 runs (181 atoms): 193 to 240 s each on one H100.", "single points in HSE06, DD-PBE0, HISS, with the search for lower states, in our DFT code, 10 runs (181 atoms): 36 to 52 s each on one H200.", "HSE06 saddle search and single point, in our DFT code, 5 runs (181 atoms): 22 to 37 s each on one H200.", "HSE06 relaxation and single point, in our DFT code, 5 runs (181 atoms): 20 to 35 s each on one H200.", "single points in r²SCAN, HSE06, DD-PBE0, HISS, with the search for lower states, in our DFT code, 4 runs (181 atoms): 45 to 55 s each on one H100."]}